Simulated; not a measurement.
{"formula": "Y2OS2", "space_group": "P2_1/c", "property": "point defect", "of": {"defect": "S vacancy", "site": ["S", "4e", 0.4241, 0.2234, 0.4694]}, "method": {"name": "HSE06 supercell at one k-point, with the atoms held where r²SCAN left them after a search in PBEsol, and corrected for its size", "program": "VASP 6.6.1, with our DFT code for the band gap and the permittivities, and pydefect 0.10.1 for the correction", "known_error": "Seven anion vacancies' levels were 0.5 eV from measured ones on average."}, "notes": ["The remaining notes are on the crystal's structure and ground state.", "The gap in r²SCAN is typically 20 to 30% too narrow, by our tests."], "caution": "Some of these results are doubtful; see the notes after them.", "structure": {"cell": {"a": 8.282, "b": 6.89, "c": 6.866, "beta": 99.48}, "sites": [["Y", "4e", 0.0757, 0.1444, 0.3217], ["Y", "4e", 0.3612, 0.5541, 0.2497], ["O", "4e", 0.1166, 0.0872, 0.6494], ["S", "4e", 0.1801, 0.6335, 0.5758], ["S", "4e", 0.4241, 0.2234, 0.4694]], "relaxed_in": "r²SCAN", "starting_structure": "a measured one from the Crystallography Open Database"}, "values": {"host_band_gap_eV": 3.58, "stable_charges": [2, 1, 0], "further_charges_may_be_stable": true, "transition_levels": [{"charges": "+2/+1", "above_valence_band_eV": 2.19, "below_conduction_band_eV": 1.39}, {"charges": "+1/0", "above_valence_band_eV": 2.79, "below_conduction_band_eV": 0.79}]}, "ground_state": {"method": "r²SCAN", "program": "our DFT code", "energy_above_hull_meV_per_atom": 11, "magnetic_order": "none"}, "notes_on_the_results": {"notes": ["Charges from +2 to 0 were calculated, in a supercell of 60 atoms whose images lie 9.7 Å apart. There, at one mean-value k-point, away from Γ, VASP relaxed seven defect structures with PBEsol, and then, with r²SCAN, the best at each charge that the defect held. A relaxation stops, often at its first step in the second functional, once it is predicted to gain under 4 meV more in the first or 8 meV in the second, and that gain is counted. One that runs out of steps may have up to 50 meV left. The size correction (after Kumagai and Oba) uses a static permittivity of 15.8 to 17.3 by axis. Of two sites it is on the one that is lowest at a charge of +2, by 0.04 eV in PBEsol. Its other charges were started only there, and on another site its levels may differ.", "VASP then ran HSE06 on three of the defect's structures and on the perfect cell, with the atoms held. Those are the states that were stable in r²SCAN or might become so, and the hybrid hasn't tested any other charge. The valence-band top is the perfect cell's highest level, moved by r²SCAN's step from its k-point to the true top, and the gap of 3.6 eV is HSE06's by our DFT code.", "As the Fermi level rises through the gap, the defect's charge goes from +2 to +1, then 0. (+2/+1) lies 2.19 eV above the valence-band top and 1.39 eV below the conduction-band bottom. (+1/0) lies 2.79 eV above the valence-band top and 0.79 eV below the conduction-band bottom. No negative state was found to be stable in the gap.", "Counting from the valence-band top, the study from r²SCAN's energies, in the same gap, has (+2/+1) at 2.16 eV; (+1/0) at 2.80 eV.", "At a charge of +2, its 5 nearest Y (at first 2.74 to 2.95 Å away) move about 0.2 Å outwards, its nearest O (at first 3.15 Å away) moves about 0.1 Å inwards, and its nearest S (at first 3.33 Å away) moves about 0.3 Å inwards. At a charge of +1, with one unpaired electron and 62% of the atoms' spin on three Y, its 5 nearest Y (at first 2.74 to 2.95 Å away) move about 0.1 Å outwards, its nearest O (at first 3.15 Å away) moves about 0.1 Å inwards, and its nearest S (at first 3.33 Å away) moves about 0.2 Å inwards. At a charge of 0, its 5 nearest Y (at first 2.74 to 2.95 Å away) move by under 0.05 Å on average, its nearest O (at first 3.15 Å away) moves about 0.05 Å inwards, and its nearest S (at first 3.33 Å away) moves about 0.1 Å inwards.", "No run was made at a negative charge, since the search stops where PBEsol shows no level of the defect's own for more electrons, so such a state isn't ruled out.", "HSE06 often makes so wide a gap too narrow, by a few tenths of an eV or, in the widest, by over 2 eV, so levels may lie further from one edge or both than is given, and one just inside the true gap may be missed."]}, "run_times": {"this_property": ["Our DFT code, r²SCAN single point (20 atoms, 24 k-points): 11 s on 4 vCPUs (AMD EPYC).", "Our DFT code, HSE06 single point with band energies (20 atoms, 24 k-points, bands at 1 k-point): 1.8 min on 16 vCPUs (AMD EPYC).", "Our DFT code, r²SCAN single point with band energies (20 atoms, 54 k-points, bands at 4 k-points): 18 s on 4 vCPUs (AMD EPYC).", "Our DFT code, r²SCAN DFPT Γ-point phonons, permittivity and Born charges with their ground state (20 atoms, 24 k-points, further k-points of its own for the field's response): 55 s on 16 vCPUs (AMD EPYC).", "pydefect, finite-size charge corrections, 9 runs: 2 to 3 s each on 4 vCPUs (AMD EPYC), summing to 22 s.", "Its runs, timed or not, include those on the perfect crystal, and the semilocal search for the defect's structures."]}}